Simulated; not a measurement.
{"formula": "Ag2ZnAlF7", "space_group": "Imma", "property": "point defect", "of": {"defect": "F vacancy", "site": ["F", "4e", 0, 0.25, 0.8639]}, "method": {"name": "r²SCAN supercell at one k-point, searched from several starting structures in PBEsol, corrected for its size, and set against HSE06's band edges", "program": "VASP 6.6.1, with our DFT code for the band edges and the permittivity, and pydefect 0.10.1 for the correction", "known_error": "Seven anion vacancies' levels were 0.6 eV from measured ones on average; formation energies were 0.5 eV off for Schottky and Frenkel pairs, nearly all in halides, and a like calculation of neutral oxygen vacancies was 0.8 eV off."}, "notes": ["The remaining notes are on the crystal's structure and ground state.", "r²SCAN puts Cu's and Ag's filled d levels too high, so such a compound's gap is typically 1 to 2 eV too narrow, and can close."], "caution": "Some of these results are doubtful; see the notes after them.", "structure": {"cell": {"a": 7.204, "b": 10.119, "c": 7.611}, "sites": [["Ag", "4a", 0, 0, 0], ["Ag", "4c", 0.25, 0.25, 0.25], ["Zn", "4d", 0.25, 0.25, 0.75], ["Al", "4b", 0, 0, 0.5], ["F", "4e", 0, 0.25, 0.8639], ["F", "8h", 0, 0.0868, 0.2893], ["F", "16j", 0.1801, 0.1105, 0.5718]], "relaxed_in": "r²SCAN", "starting_structure": "a calculated one from the Materials Cloud three-dimensional crystals database, as copied in the data set Massive Atomic Diversity"}, "values": {"host_band_gap_eV": 3.87, "stable_charges": [1, -1], "transition_levels": [{"charges": "+1/-1", "above_valence_band_eV": 2.69, "below_conduction_band_eV": 1.19}], "formation_energy_with_fermi_level_at_valence_band_top_eV": {"+1": -0.85, "0": 2.4, "-1": 4.52}, "formation_energy_with_fermi_level_in_mid_gap_eV": 1.08, "growth_for_these_energies": {"favours_the_defect": "most", "chemical_potentials_from_elements_at_0_K_eV": {"F": -2.34}, "in_equilibrium_with": ["solid Ag₂AlF₅ from Alexandria", "solid Ag₂F from the Materials Project", "solid AlF₃ from the Materials Project"]}, "opposite_growth": {"chemical_potentials_from_elements_at_0_K_eV": {"F": -1.55}, "in_equilibrium_with": ["solid Ag₂AlF₅ from Alexandria", "solid AlF₃ from the Materials Project", "solid AgF₂ from the Materials Project"], "adds_to_formation_energy_eV": 0.79}}, "ground_state": {"method": "r²SCAN", "program": "our DFT code", "energy_above_hull_meV_per_atom": 1, "magnetic_order": "none"}, "notes_on_the_results": {"notes": ["Charges from +1 to −1 were calculated, in a supercell of 88 atoms whose images lie 10.5 Å apart. There, at one mean-value k-point, away from Γ, VASP relaxed ten defect structures with PBEsol, and then, with r²SCAN, the best at each charge that the defect held. A relaxation stops, often at its first step in the second functional, once it is predicted to gain under 4 meV more in the first or 8 meV in the second, and that gain is counted. One that runs out of steps may have up to 50 meV left. The size correction (after Kumagai and Oba) uses a static permittivity taken as 8 to 26 by axis. In our DFT code's perturbation theory with r²SCAN a polar vibration is too near zero in frequency to fix the permittivity, and that vibration is taken as real and very soft. Of two sites it is on the one that is lowest at a charge of +1, by 0.47 eV in PBEsol. Its other charges were started only there, and on another site its levels may differ.", "Aligned by the mean electrostatic potential, HSE06's valence-band top lies 1.13 eV below r²SCAN's, and its conduction-band bottom 0.56 eV above r²SCAN's, whose gap is 2.18 eV with the supercell's settings. Unless it is said below, a deep level stays put while those edges move, so its depth changes by that edge's shift.", "The level (+1/−1) takes more than one electron at once (negative U), and there the charge 0 lies 0.57 eV higher.", "At a charge of +1, its 2 nearest Zn (at first 2.00 Å away) move about 0.3 Å outwards. At a charge of −1, one Ag atom nearby moves 1.2 Å towards the site, and then has 4 F at 2.49 to 2.57 Å, 3 Ag at 2.72 to 2.81 Å and 2 Zn at 2.82 Å, while one other Ag atom moves 1.2 Å towards the site.", "These energies put the crystal 1 meV per atom above its competing phases of other formulas, which is within the functional's error, so it is taken as level with them, which narrows the chemical potentials' range or fixes them.", "It didn't settle on every site, so a lower one may have been missed.", "F₂ is taken as no richer than at 1000 K and 1 bar, and all else is at 0 K. With the Fermi level less than 0.85 eV above the valence-band top its energy is below zero, so it would form until it had pushed the Fermi level back.", "Only the nearest neighbours are listed, so longer bonds may be left out. HSE06 often makes so wide a gap too narrow, by a few tenths of an eV or, in the widest, by over 2 eV, so levels may lie further from one edge or both than is given, and one just inside the true gap may be missed. The edges' error also passes into the formation energies of charged states, and of those with a shallow or localised carrier."]}, "run_times": {"this_property": ["Our DFT code, r²SCAN single point (22 atoms, 45 k-points): 12 s on 4 vCPUs (Intel Xeon).", "Our DFT code, HSE06 single point with band energies (22 atoms, 45 k-points, bands at 1 k-point): 78 s on 16 vCPUs (Intel Xeon).", "Our DFT code, r²SCAN single point with band energies (22 atoms, 4×4×4 k-mesh, bands at 4 k-points): 20 s on 4 vCPUs (Intel Xeon).", "Our DFT code, r²SCAN DFPT Γ-point phonons, permittivity and Born charges with their ground state (22 atoms, 72 k-points, further k-points of its own for the field's response): 2.7 min on 16 vCPUs (AMD EPYC).", "pydefect, finite-size charge corrections, 9 runs: 2 to 3 s each on 4 vCPUs (AMD EPYC), summing to 20 s.", "Its runs, timed or not, include those on the perfect crystal, and any on an element, but not those behind its hull of competing phases."]}}